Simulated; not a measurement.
{"formula": "Ag8Zn4Ga", "space_group": "C2/m", "property": "orbital make-up of the electronic states", "method": {"name": "r²SCAN, with Löwdin's projections of the states", "program": "our DFT code", "known_error": "In our tests on 61 crystals, our DFT code and VASP agreed within 0.05 eV on a centre and 1 point on a share nine times in ten, but another choice of orbitals often changes a share by 10 to 60% of itself, and typically moves a centre by 0.1 eV, or by 0.3 for an early metal's d and 0.7 for a metal's p."}, "notes": ["Our DFT code projects the states on free atoms' orbitals, made orthogonal by Löwdin's method, and our own script averages over energy, so counts and shares are approximate.", "A shell's centre is the mean energy of the middle 80% of its filled states, over all its element's atoms, and its marks are the means around their 10% and 90% points. Its count includes its share of the bonds, so a formally empty shell has one too.", "In our tests against measurement (in arXiv:1505.05245 and arXiv:2007.11150), r²SCAN put the d states of Zn and Cd 1.6 to 3.2 eV too high.", "Energies are from the Fermi level, and states are counted down to −12 eV, or −17 for Zn 3d, Ga 4s and Ga 4p. A shell may have gaps between its marks, so its centre is a mean and needn't be a level. Weight in a distant band can pull a mark far out, and the centre too.", "Densities of states are of both spins, and are converged to about 5%, except beside narrow peaks and in dips. Those at the Fermi level are averaged over about 0.1 eV, so beside a steep edge they take in its tail."], "caution": "Some of these results are doubtful; see the notes after them.", "structure": {"cell": {"a": 9.001, "b": 4.148, "c": 11.341, "beta": 96.93}, "sites": [["Ag", "4i", 0.0747, 0, 0.7703], ["Ag", "4i", 0.2404, 0, 0.316], ["Ag", "4i", 0.3093, 0, 0.0744], ["Ag", "4i", 0.4449, 0, 0.6108], ["Zn", "4i", 0.1441, 0, 0.5398], ["Zn", "4i", 0.3843, 0, 0.8408], ["Ga", "2a", 0, 0, 0]], "relaxed_in": "r²SCAN", "starting_structure": "a calculated one from the Alexandria database"}, "values": {"filled_shells": {"Ag 4d": {"electrons_per_atom": 9.9, "centre_eV": -5.19, "lower_mark_eV": -6.6, "upper_mark_eV": -4.0}, "Zn 3d": {"electrons_per_atom": 10.0, "centre_eV": -7.77, "lower_mark_eV": -8.0, "upper_mark_eV": -7.0}, "Ga 4s": {"electrons_per_atom": 1.5, "centre_eV": -6.52, "lower_mark_eV": -9.3, "upper_mark_eV": -1.6}, "Ga 4p": {"electrons_per_atom": 3.0, "centre_eV": -3.36, "lower_mark_eV": -7.2, "upper_mark_eV": -0.5}}, "states_at_the_fermi_level_per_eV_per_atom": 0.26, "mean_states_per_eV_per_atom_in_ranges_from_the_fermi_level": {"−1.5 to 0 eV": 0.27, "−0.3 to 0 eV": 0.27, "0 to 0.3 eV": 0.24, "0 to 1.5 eV": 0.25}, "shares_at_the_fermi_level_percent": {"Ga 4p": 16, "Ag 4d": 10, "Ga 4s": 2, "Zn 3d": 1, "the rest": 71}, "states_at_the_fermi_level_per_eV_per_atom_of_its_element": {"Ag 4d": 0.041, "Zn 3d": 0.005, "Ga 4s": 0.082, "Ga 4p": 0.55}}, "ground_state": {"method": "r²SCAN", "program": "our DFT code", "energy_above_hull_meV_per_atom": 33, "magnetic_order": "none"}, "notes_on_the_results": {"notes": ["Within 1.5 eV of the Fermi level the density of states, per eV and atom and averaged over about 0.1 eV, is highest (0.28) at −0.40 eV. Within 1.5 eV of the Fermi level it is lowest (0.22) at +1.00 eV.", "The rest of the states lies in shells that aren't named, such as most elements' outer s, or in no orbital, as between the atoms. At the Fermi level it is so large that the named shells are a poor description. Most metals' empty p shells aren't projected on, so their neighbours' counts and shares take in part of that weight."]}, "run_times": {"this_property": ["Our DFT code, r²SCAN single point with density of states (13 atoms, 400 k-points, 1,944-point k-mesh for the density of states): 70 s on 16 vCPUs (AMD EPYC)."]}}